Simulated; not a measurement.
{"formula": "La2YBi3", "space_group": "P-3m1", "property": "plasma frequency and Fermi velocity", "method": {"name": "r²SCAN+rVV10", "program": "The DFT code and BoltzTraP2 26.3.1", "known_error": "In our tests on 28 metals, its plasma frequencies missed the measured ones by 13% in the median and were mostly too high, most of all in the magnets Fe and FeSn, at 1.7 and 2.6 times the measured."}, "notes": ["BoltzTraP2 interpolated the bands from 119 irreducible k-points. The sums over the Fermi surface are at 300 K, without spin–orbit coupling. The plasma frequency is Drude's, unscreened. All electrons are taken to have one mean free path λ, which isn't calculated. Correlations that make electrons heavier are left out."], "caution": "Some of these results are doubtful; see the notes after them.", "values": {"plasma_frequency_eV": 1.43, "rms_fermi_velocity_1e5_m_per_s": 5.14, "resistivity_times_mean_free_path_1e-16_ohm_m2": 127, "lowest_plasma_frequency_eV": 1.4, "highest_plasma_frequency_eV": 1.44, "resistivity_times_mean_free_path_along_best_axis_1e-16_ohm_m2": 126, "resistivity_times_mean_free_path_along_worst_axis_1e-16_ohm_m2": 130}, "structure": {"cell": {"a": 4.61, "c": 11.272}, "sites": [["La", "2d", "1/3", "2/3", 0.3274], ["Y", "1a", 0, 0, 0], ["Bi", "1b", 0, 0, 0.5], ["Bi", "2d", "1/3", "2/3", 0.8445]], "relaxed_in": "r²SCAN+rVV10", "starting_structure": "a calculated one from the Open Quantum Materials Database"}, "ground_state": {"method": "r²SCAN+rVV10", "program": "dft", "energy_above_hull_meV_per_atom": 5, "magnetic_order": "none"}, "notes_on_the_results": {"notes": ["The plasma frequency is 1.44 eV in the ab plane and 1.40 along c, with a root mean square of 1.43. On their own k-mesh, these sums have 0.10 states per eV and atom at the Fermi level.", "The resistivity times λ is 126 × 10⁻¹⁶ Ω m² in the ab plane and 130 along c, with a harmonic mean of 127.", "In this method it has few carriers, whose number rests on a slight overlap of the bands, so these figures are only rough.", "The remaining notes are on the crystal's structure and ground state.", "Spin–orbit coupling takes the ground state's density of states at the Fermi level from 0.10 to 0.16 per eV per atom."]}, "run_times": {"this_property": ["r²SCAN+rVV10 single point with band energies (6 atoms, 243 k-points, bands at 50 k-points): 15 s on 4 vCPUs (AMD EPYC).", "r²SCAN+rVV10 single point with band energies, 2 runs (6 atoms, 243 k-points): 9 s (bands at 119 k-points) and 14 s (bands at 320 k-points) on 16 vCPUs (AMD EPYC).", "BoltzTraP2, band interpolation and Boltzmann transport, 2 runs (6 atoms, 4 bands): 4 s (50 irreducible k-points) and 4 s (119 irreducible k-points) on 4 vCPUs (AMD EPYC).", "Together these used 7.7 vCPU-minutes."]}}